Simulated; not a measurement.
{"material": "amorphous Nb₅₃La₄₇ oxide", "nominal_atomic_percent": {"La": 15.51, "Nb": 17.49, "O": 67.0}, "how_its_cells_were_made": "The learned potential PET-MAD-S 1.6 cooled 6 melts of about 101 atoms (starting temperature 3700 to 4300 K) at 80 to 94 K/ps, with its pressure corrected to DFT's, to 45% of their starting temperature, and then to 300 K in a few ps. VASP, in r²SCAN+rVV10 without spin, then relaxed each glass's atoms and volume at 0 K. Springs kept the hot anions from pairing. So fast a quench leaves more disorder than a real glass has, and the composition may really crystallise or unmix.", "cell": "Number 1 of 6. One cell's values scatter about the glass's.", "atoms_in_the_cell": {"La": 16, "Nb": 18, "O": 69}, "structure": {"method": "A learned potential's quench, last relaxed in r²SCAN+rVV10 by our DFT code.", "cubic_cell_side_angstrom": 11.436, "positions_angstrom": {"La": [[6.81, 9.9, 11.34], [9.98, 3.69, 3.92], [0.97, 5.87, 1.21], [7.44, 3.07, 0.99], [4.42, 9.07, 5.07], [10.76, 9.65, 11.37], [3.53, 8.75, 9.48], [0.64, 9.31, 7.06], [8.51, 5.01, 8.29], [3.79, 3.76, 7.05], [3.98, 3.73, 2.74], [8.93, 7.8, 5.32], [1.35, 1.21, 4.71], [2.09, 0.45, 1.0], [5.01, 5.55, 10.88], [6.39, 0.98, 6.32]], "Nb": [[9.62, 0.06, 5.58], [6.14, 6.65, 2.63], [9.01, 1.7, 9.01], [6.87, 4.7, 5.06], [1.21, 9.19, 3.8], [8.79, 9.3, 8.56], [3.52, 0.31, 7.94], [3.3, 8.64, 1.29], [4.87, 0.43, 2.75], [5.07, 1.34, 10.46], [2.26, 3.55, 10.3], [6.19, 7.59, 7.58], [8.37, 11.17, 2.78], [1.9, 5.66, 4.61], [8.58, 6.7, 11.42], [10.73, 2.24, 0.92], [0.19, 6.79, 9.4], [0.38, 4.07, 7.38]], "O": [[8.59, 8.49, 10.54], [1.04, 5.22, 10.01], [1.8, 5.2, 6.66], [6.64, 8.43, 5.85], [5.38, 3.07, 11.15], [5.77, 2.04, 2.6], [4.67, 10.78, 6.95], [10.19, 3.01, 8.29], [9.26, 2.18, 10.8], [11.25, 0.42, 0.36], [9.72, 3.78, 1.55], [8.94, 10.01, 1.39], [0.37, 7.55, 11.11], [6.58, 10.79, 2.23], [3.18, 1.41, 2.97], [4.53, 0.48, 0.71], [4.75, 9.02, 0.18], [2.89, 3.92, 4.77], [9.74, 6.17, 9.97], [10.67, 8.62, 8.96], [4.42, 11.01, 9.63], [9.79, 6.65, 1.3], [8.64, 5.04, 5.79], [0.41, 2.29, 2.44], [0.15, 3.24, 5.78], [2.14, 9.68, 0.14], [4.79, 1.82, 8.46], [9.22, 11.02, 9.39], [8.32, 7.43, 7.75], [10.29, 1.38, 4.47], [0.18, 5.51, 3.93], [7.55, 2.68, 8.65], [4.75, 7.87, 2.8], [0.67, 10.75, 2.98], [3.64, 4.48, 9.33], [5.16, 11.33, 4.5], [5.96, 3.26, 5.87], [6.82, 0.79, 10.7], [11.39, 11.41, 6.26], [7.81, 0.55, 4.58], [8.95, 1.31, 1.99], [9.3, 10.09, 4.16], [6.95, 7.39, 1.03], [7.54, 5.14, 10.93], [6.29, 5.74, 7.06], [4.39, 8.08, 7.25], [1.62, 7.62, 8.5], [3.46, 10.14, 2.59], [7.62, 6.65, 3.77], [7.59, 3.81, 3.62], [2.61, 5.61, 2.85], [9.45, 9.68, 6.79], [1.54, 8.07, 2.27], [5.76, 5.05, 1.68], [2.43, 7.45, 4.87], [0.54, 3.03, 11.22], [2.17, 10.1, 5.18], [3.15, 6.99, 0.29], [5.35, 5.52, 4.22], [5.66, 7.3, 9.44], [11.3, 8.49, 4.86], [2.88, 1.76, 10.44], [2.97, 1.52, 6.54], [10.84, 5.71, 7.73], [2.14, 10.53, 8.36], [1.62, 3.08, 8.36], [2.88, 4.2, 0.53], [6.93, 9.49, 8.55], [8.68, 0.83, 7.07]]}}, "density": {"method": "The volume that VASP's r²SCAN+rVV10 gave after the learned potential's quench.", "known_error": "It was 4% from the measured density (root mean square) in 45 oxide glasses and dense films.", "g_per_cm3": 5.55}, "thermal_conductivity": {"method": "Calculated by the harmonic theory of Allen and Feldman, in r²SCAN+rVV10 without spin, by our plane-wave PAW DFT code. That relaxed the cell's atoms again at its volume, to 0.003 eV/Å, and found its force constants by perturbation theory, at 500 eV and Γ. They were interpolated to 4×4×4 wavevectors, with the long-ranged forces of the Born charges. A mode's diffusivity sums its couplings to the others by the heat flux, and we gave that sum's delta function a Gaussian's standard deviation of 0.94 meV, which is four spacings of the lower half of the modes. The modes have Bose–Einstein statistics, and the structure is frozen at every temperature. Anharmonicity, the long free paths of sound waves, any electrons' heat and a film's interfaces are left out.", "known_error": "It usually reads low, and it failed its check on films. For about 55 bulk oxide glasses at room temperature, it gave a median 0.8 of the measured value, and 0.65 to 1.1 for eight in ten. About a quarter of those were measured as diffusivities, which we multiplied by our own heat capacities. For 19 oxide and nitride films the median was 0.8 too, but that range was 0.5 to 1.6, and it predicted the changes between one laboratory's films no better than assuming none. In–Zn and In–Ga–Zn oxides read 0.45 to 0.75, and no oxide of Hf or Zr could be checked. Other temperatures are nearly unchecked, and the cold values can be much lower still, as Si₃N₄'s was at 100 K.", "at_300_k_w_per_m_k": 0.716, "along_x_y_and_z_at_300_k_w_per_m_k": [0.698, 0.685, 0.764], "by_temperature_w_per_m_k": {"100 K": 0.383, "150 K": 0.512, "200 K": 0.603, "250 K": 0.669, "300 K": 0.716, "400 K": 0.775, "500 K": 0.808, "600 K": 0.829}}, "dielectric_response": {"method": "Perturbation theory in r²SCAN+rVV10 by our DFT code, on a shifted 2×2×2 mesh, with the ions' part from the harmonic modes at Γ. One soft mode can dominate that part in a cell.", "known_error": "These weren't themselves checked against measurements. In 356 oxide cells both constants were a median 2% above those of a method in VASP, whose static constant erred by about 25% against measured oxides. That one was 1.6 to 1.8 times too high for five of nine films with much La or Zr, and only 0.4 to 0.6 of the four highest measured constants, those of Nb₂O₅, SrTa₂O₆, LaLuO₃ and a bismuth borate.", "electronic_dielectric_constant": 4.47, "static_dielectric_constant": 26.3, "mean_born_charges_e": {"La": 4.39, "Nb": 5.79, "O": -2.53}}, "run_times": ["r²SCAN+rVV10 relaxation, perturbation theory with a field and Allen–Feldman sums in our DFT code (103 atoms): 585 s on 16 vCPUs (AMD EPYC)."]}